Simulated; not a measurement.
{"formula": "GeAs2Te4", "space_group": "R-3m", "property": "dielectric response", "method": {"name": "r²SCAN perturbation theory for the field, and r²SCAN+rVV10 finite displacements for the vibrations, at 0 K", "program": "dft", "known_error": "In our tests against measurements, in r²SCAN, electronic permittivities of main-group and closed-shell compounds were typically 4% too high (65 crystals)."}, "notes": ["The indices and the reflectance, at normal incidence, hold well below the gap and above the vibrations, and the polarisability is by Clausius and Mossotti's relation. A single permittivity is a mean over directions, and the single index and the reflectance follow from the mean electronic permittivity. The principal indices are listed lowest first, and the birefringence is their spread.", "Tensors have x along a and y in the plane of a and b, and a Born tensor is that of the atom at its site's listed position, with a row for each direction of the field. An element's sites are numbered in the structure's order.", "The listed frequencies are harmonic, at Γ and transverse, with each degenerate set given once, and a negative one is imaginary. Stability away from Γ wasn't calculated.", "The remaining notes are on the crystal's structure and ground state.", "The ground state's two gaps alone don't show whether spin–orbit coupling has inverted the bands.", "With spin–orbit coupling a gap in r²SCAN+rVV10 is usually too narrow, unless the bands are inverted, so it needn't be nearer the real one than the gap without."], "caution": "Some of these results are doubtful; see the notes after them.", "structure": {"cell": {"a": 4.094, "c": 39.771}, "sites": [["Ge", "3a", 0, 0, 0], ["As", "6c", 0, 0, 0.4237], ["Te", "6c", 0, 0, 0.1295], ["Te", "6c", 0, 0, 0.2896]], "relaxed_in": "r²SCAN+rVV10", "starting_structure": "a calculated one from the Materials Project"}, "values": {"static_permittivity": null, "electronic_permittivity": 66.3, "ionic_permittivity": null, "refractive_index": 8.14, "principal_refractive_indices": [6.829, 8.722, 8.722], "birefringence": 1.893, "reflectance_below_the_gap": 0.61, "electronic_polarisability_Å3_per_formula_unit": 43.9, "static_permittivity_tensor": null, "electronic_permittivity_tensor": [[76.1, 0, 0], [0, 76.1, 0], [0, 0, 46.6]], "born_charges_e": [{"site": "Ge", "mean": 7.92, "tensor": [[8.97, 0, 0], [0, 8.97, 0], [0, 0, 5.81]]}, {"site": "As", "mean": 9.88, "tensor": [[12.52, 0, 0], [0, 12.52, 0], [0, 0, 4.59]]}, {"site": "Te1", "mean": -5.72, "tensor": [[-7.94, 0, 0], [0, -7.94, 0], [0, 0, -1.29]]}, {"site": "Te2", "mean": -8.12, "tensor": [[-9.07, 0, 0], [0, -9.07, 0], [0, 0, -6.2]]}], "infrared_active_frequencies_cm-1": [-64, 75, 91, 128, 132, 191], "permittivity_that_each_adds": null, "other_optical_frequencies_cm-1": [39, 59, 109, 117, 124, 197], "highest_polar_longitudinal_frequency_cm-1": 192}, "ground_state": {"method": "r²SCAN+rVV10", "program": "dft", "energy_above_hull_meV_per_atom": 22, "magnetic_order": "none"}, "notes_on_the_results": {"notes": ["The static permittivity is too unsure to count as a result. A vibration at Γ is imaginary, at 64i cm⁻¹, so in r²SCAN+rVV10 the crystal would distort, unless zero-point motion or heat holds it. The ions' response holds only at a minimum. Moving the atoms along the vibration at 64i cm⁻¹ would lower the space group to Cm or C2, or further, depending on how its components are combined. From the electrons and the real vibrations alone, the static permittivity would be 76.5 in the plane of a and b and 75.9 along c, with a mean of 76.3.", "The lowest optical vibration's kinetic energy is 52% As, 31% Te and 18% Ge, and the highest one's 72% As and 28% Te.", "By site, the lowest vibration's kinetic energy is 52% As, 20% Te2, 18% Ge and 11% Te1.", "Spin–orbit coupling more than halves the gap in r²SCAN+rVV10, so these values, which leave it out, may be far off.", "With so narrow a gap the electronic permittivity can be far off.", "The structure's symmetry forbids piezoelectricity.", "The remaining notes are on the crystal's structure and ground state.", "In r²SCAN+rVV10, a gap as narrow as this crystal's is often half the real one, or less."]}, "run_times": {"this_property": ["r²SCAN+rVV10 finite-difference Γ-point phonons with their ground state (7 atoms, 256 k-points): 2.5 min on 16 vCPUs (AMD EPYC).", "r²SCAN DFPT permittivity and Born charges with their ground state, 2 runs (7 atoms, 8,064-point k-mesh for the field's response in a reduced basis): 33 min (968 k-points) and 47 min (256 k-points) on 32 vCPUs.", "Together these used 43 vCPU-hours."]}}